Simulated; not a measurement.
{"formula": "InN", "space_group": "P6_3mc", "property": "phonon spectrum", "method": {"name": "harmonic phonons by finite displacements in r²SCAN", "program": "The DFT code for the forces and phonopy 4.13 for the interpolation, with our own scripts for the force constants and sums", "known_error": "In our tests on crystals that r²SCAN makes metals without moments, the entropy at 298 K was typically 2% from the measured one and at worst 13% too low (13 crystals), the highest optical frequency at Γ, without any longitudinal shift, typically 4% and at worst 14% (14), and the zone's boundary wasn't tested."}, "notes": ["The force constants are from frozen waves at 8 distinct wavevectors, on a superlattice that is at least 11 Å across.", "The electrons are smeared by 0.15 eV, which weakens any anomaly that comes from the Fermi surface.", "The sums over the modes are given whether or not the crystal survives to each temperature, and leave out anharmonicity, thermal expansion and the electrons' part.", "The k-points can move a metal's low modes far: in our tests a denser mesh raised one by half in one metal, and made a large imaginary one real in another.", "An instability that the Fermi surface causes between the calculated wavevectors could be missed, as could a weak one to a uniform strain.", "The Debye temperature is that of a Debye spectrum with the same mean frequency, and can lie far from the usual one, which rests on the sound waves.", "The dispersion's lines are in the reciprocal axes of the conventional cell, and run from Γ up to the wave that doubles the primitive cell. A point with * is interpolated, which is least sure for the lowest branches, and can make a real mode imaginary."], "caution": "Some of these results are doubtful; see the notes after them.", "values": {"has_imaginary_modes": false, "highest_frequency_cm-1": 608, "optical_frequencies_at_gamma_cm-1": [87, 87, 225, 442, 469, 469, 485, 485, 573], "frequencies_at_zone_boundary_cm-1": {"A": [66, 66, 66, 66, 157, 157, 477, 477, 477, 477, 584, 584], "M": [82, 117, 122, 152, 204, 217, 491, 493, 521, 536, 570, 582], "L": [101, 101, 108, 108, 230, 230, 506, 506, 507, 507, 579, 579]}, "dispersion_cm-1": {"(ζ, 0, 0)": {"ζ = 0": [0, 0, 0, 87, 87, 225, 442, 469, 469, 485, 485, 573], "ζ = 1/8*": [35, 36, 76, 92, 113, 218, 447, 474, 491, 506, 524, 570], "ζ = 1/4": [63, 72, 109, 141, 151, 205, 461, 481, 506, 542, 561, 596], "ζ = 3/8*": [78, 102, 121, 159, 188, 209, 481, 487, 517, 544, 562, 603], "ζ = 1/2": [82, 117, 122, 152, 204, 217, 491, 493, 521, 536, 570, 582]}, "(ζ, ζ, 0)": {"ζ = 0": [0, 0, 0, 87, 87, 225, 442, 469, 469, 485, 485, 573], "ζ = 1/6*": [81, 86, 123, 153, 154, 202, 467, 499, 514, 546, 557, 597], "ζ = 1/4": [112, 118, 149, 152, 186, 202, 492, 522, 535, 540, 556, 580], "ζ = 1/3*": [133, 134, 134, 158, 193, 193, 514, 514, 538, 551, 551, 566], "ζ = 1/2": [82, 117, 122, 152, 204, 217, 491, 493, 521, 536, 570, 582]}, "(0, 0, ζ)": {"ζ = 0": [0, 0, 0, 87, 87, 225, 442, 469, 469, 485, 485, 573], "ζ = 1/8*": [20, 20, 48, 86, 86, 218, 460, 470, 470, 484, 484, 580], "ζ = 1/4*": [38, 38, 82, 82, 92, 201, 471, 471, 482, 482, 503, 592], "ζ = 3/8*": [54, 54, 76, 76, 128, 181, 474, 474, 480, 480, 550, 597], "ζ = 1/2": [66, 66, 66, 66, 157, 157, 477, 477, 477, 477, 584, 584]}}, "density_of_states": {"bin_width_cm-1": 40, "percent_of_modes": [0, 3, 19, 13, 5, 10, 0, 0, 0, 0, 0, 3, 22, 10, 15, 0]}, "mean_frequency_cm-1": 333, "mean_frequency_by_element_cm-1": {"In": 158, "N": 509}, "debye_temperature_of_the_mean_frequency_K": 639, "widest_gap_cm-1": 211, "branch_groups": [{"branches": 6, "range_cm-1": [0, 231], "kinetic_energy_percent": {"In": 95}}, {"branches": 6, "range_cm-1": [442, 608], "kinetic_energy_percent": {"N": 95}}], "zero_point_energy_meV_per_atom": 62.0, "vibrational_free_energy_meV_per_atom": {"50 K": 62, "100 K": 59, "200 K": 48, "298 K": 28, "600 K": -68, "1000 K": -250}, "vibrational_entropy_J_per_K_mol_atoms": {"50 K": 2.0, "100 K": 6.9, "200 K": 15.4, "298 K": 22.4, "600 K": 37.6, "1000 K": 49.8}, "isochoric_heat_capacity_J_per_K_mol_atoms": {"50 K": 4.5, "100 K": 9.4, "200 K": 15.6, "298 K": 19.4, "600 K": 23.3, "1000 K": 24.3}, "isochoric_specific_heat_at_298_K_J_per_g_K": 0.301, "mean_on_site_force_constant_N_per_m": {"In": 232, "N": 222}, "rms_displacement_along_one_axis_at_298_K_Å": {"In": 0.071, "N": 0.076}, "rms_displacement_along_one_axis_at_0_K_Å": {"In": 0.034, "N": 0.053}, "rms_displacement_by_axis_at_298_K_Å": {"In": {"c": 0.071, "perpendicular to c": 0.071}, "N": {"c": 0.075, "perpendicular to c": 0.076}}}, "measured": ["The measured heat capacity is 19.32 J/(K·mol of atoms), at 297 K, by differential scanning calorimetry (Krukowski et al., Journal of Physics and Chemistry of Solids, 1998).", "A measured heat capacity is at constant pressure, and so tends to lie above one at constant volume. It also includes any share of the spins and of the conduction electrons.", "Measured: Debye temperature 660 K (298 K).", "Measured: Debye temperature 660 K (calorimetric, fit over narrow temperature range, heat capacity Debye fit).", "Measured: heat capacity 41.22 J/(mol K) (wurtzite).", "Measured: heat capacity 20.9 J/(K·mol of atoms) (wurtzite, 300 K).", "Measured: heat capacity 20.6 J/(K·mol of atoms) (298 K).", "Measured on InN (F-43m): highest zone-centre phonon 457 cm⁻¹ (film, Raman scattering).", "Measured: standard entropy 43.5 J/(mol K) (hexagonal, 298 K).", "Measured: standard entropy 44 J/(mol K) (298 K)."], "structure": {"cell": {"a": 3.548, "c": 5.722}, "sites": [["In", "2b", "1/3", "2/3", 0], ["N", "2b", "1/3", "2/3", 0.3794]], "relaxed_in": "r²SCAN", "starting_structure": "a measured one from the Crystallography Open Database"}, "ground_state": {"method": "r²SCAN", "program": "dft", "energy_above_hull_meV_per_atom": 0, "magnetic_order": "none"}, "notes_on_the_results": {"notes": ["The zone's boundary is listed only where a wave doubles the cell. The softest mode there has 91% of its kinetic energy on In, and moves the atoms mostly perpendicular to c.", "It's calculated as a metal, without LO–TO splitting, so if the real crystal has a gap, the top of each band of modes may be too low.", "The remaining notes are on the crystal's structure and ground state.", "In r²SCAN, a gap as narrow as this crystal's is often half the real one, or less."]}, "run_times": {"this_property": ["r²SCAN single point (4 atoms, 2,560 k-points): 9 s on 4 vCPUs (Intel Xeon).", "r²SCAN single point, 28 runs: from 11 s (4 atoms, 2,560 k-points) to 90 s (16 atoms, 640 k-points) on 16 vCPUs, summing to 19 min.", "phonopy, phonon spectrum and thermal properties from given force constants (4 atoms): 1 s on 4 vCPUs (Intel Xeon).", "phonopy, phonon density of states from given force constants (4 atoms): 2 s on 4 vCPUs (Intel Xeon).", "phonopy, phonon dispersion from given force constants (4 atoms): 3 s on 4 vCPUs (Intel Xeon).", "Together these used 5.2 vCPU-hours."]}}